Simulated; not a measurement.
{"formula": "Nd(NO3)(SO4)·3H2O", "space_group": "P2_1/m", "property": "Bader charges", "method": {"name": "r²SCAN+rVV10, with Bader's analysis of the density", "program": "our DFT code", "known_error": "In our tests on ten compounds of lanthanides with 4f in the core, our DFT code's charge on the lanthanide was 0.03 to 0.08 e higher than VASP's, and no other element's differed by more."}, "notes": ["Sites are numbered by element in the order of the structure's list, and are given only where an element's atoms differ by 0.05 e or more.", "A Bader charge is not an oxidation state: in a salt it's usually smaller, and in an alloy it also counts how the atoms share the space.", "Our own script averages the atoms' charges, and gives any maximum of the density on a bond between two like atoms of a non-metal or metalloid to those atoms.", "The remaining notes are on the crystal's structure and ground state.", "Nd is calculated as trivalent, with its 4f electrons held in the core, so their moment and levels are left out. Its PAW file is pslibrary's, regenerated with an added f projector that was set by agreement with VASP.", "The gap in r²SCAN+rVV10 is usually too narrow, but the 4f levels that are left out, above all Pr's and Tb's, can really lie inside a wide gap, and make the real one narrower still."], "structure": {"cell": {"a": 6.087, "b": 6.979, "c": 8.878, "beta": 93.68}, "sites": [["N", "2e", 0.1768, 0.25, 0.0234], ["H", "4f", 0.0264, 0.0516, 0.2737], ["H", "4f", 0.1027, 0.5844, 0.4058], ["H", "4f", 0.2755, 0.6366, 0.0561], ["Nd", "2e", 0.3487, 0.25, 0.7121], ["S", "2e", 0.4991, 0.25, 0.3807], ["O", "2e", 0.0778, 0.25, 0.1399], ["O", "2e", 0.2764, 0.25, 0.4403], ["O", "2e", 0.6555, 0.25, 0.5176], ["O", "2e", 0.6819, 0.25, 0.8851], ["O", "4f", 0.0232, 0.0491, 0.6612], ["O", "4f", 0.228, 0.0959, 0.9599], ["O", "4f", 0.4732, 0.5787, 0.7129]], "relaxed_in": "r²SCAN+rVV10", "starting_structure": "a calculated one from the Materials Project"}, "values": {"mean_charges_e": {"N": 0.9, "H": 0.64, "Nd": 2.37, "S": 4.09, "O": -1.12}, "charges_of_unlike_sites_e": {"O1": -0.53, "O2": -1.42, "O3": -1.43, "O4": -1.26, "O5": -1.25, "O6": -0.59, "O7": -1.43}, "mean_basin_volumes_Å3": {"N": 5.6, "H": 1.8, "Nd": 15.5, "S": 3.5, "O": 15.3}}, "ground_state": {"method": "r²SCAN+rVV10", "program": "our DFT code", "energy_above_hull_meV_per_atom": 0, "magnetic_order_without_4f_moments": "none"}, "run_times": {"this_property": ["Our DFT code, r²SCAN+rVV10 single point with Bader charges (38 atoms, 120 k-points): 23 s on 16 vCPUs (AMD EPYC)."]}}